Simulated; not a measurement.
{"formula": "As2Se5", "space_group": "Fdd2", "property": "effective masses", "method": {"name": "r²SCAN+rVV10 without spin–orbit coupling or phonons, as the bare bands' conductivity masses, averaged over each edge's carriers at 300 K", "program": "The DFT code and BoltzTraP2 26.3.1", "known_error": "We have no test on bands as narrow as its holes', whose masses depend strongly on the functional, and whose real carriers often hop as small polarons, while in our tests the electrons' masses of 12 semiconductors were 8% off HSE06's."}, "notes": ["A carrier's mass is the harmonic mean over directions.", "The distance to the next band is the least at one k-point, among the states within 0.1 eV of the edge.", "Coordinates of k are in the reciprocal axes of the conventional cell.", "The remaining notes are on the crystal's structure and ground state.", "The gap in r²SCAN+rVV10 is typically 20 to 30% too narrow, by our tests."], "caution": "The crystal's structure or ground state is in some doubt; see the notes after the results.", "values": {"electron_mass_mₑ": 1.0, "electron_masses_by_direction_mₑ": {"along c": 0.77, "along a": 0.98, "along b": 1.6}, "electron_density_of_states_mass_mₑ": 2.7, "effective_density_of_conduction_states_at_300_K_per_cm3": 1.1e+20, "conduction_bottom_at": "near k = (1, 0.25, 0.36)", "distance_to_the_next_conduction_band_eV": 0.0, "hole_mass_mₑ": 3.0, "hole_masses_by_direction_mₑ": {"along c": 2.0, "along b": 3.2, "along a": 5.7}, "hole_density_of_states_mass_mₑ": 6.4, "effective_density_of_valence_states_at_300_K_per_cm3": 4.1e+20, "valence_top_at": "near k = (0.01, 0.03, 0.53)", "distance_to_the_next_valence_band_eV": 0.0}, "structure": {"cell": {"a": 11.791, "b": 21.686, "c": 6.703}, "sites": [["As", "16b", 0.1293, 0.1135, 0], ["Se", "8a", 0, 0, 0.2806], ["Se", "16b", 0.0682, 0.1075, 0.6579], ["Se", "16b", 0.0903, 0.2555, 0.3228]], "relaxed_in": "r²SCAN+rVV10", "starting_structure": "a calculated one from the Open Quantum Materials Database"}, "ground_state": {"method": "r²SCAN+rVV10", "program": "dft", "energy_above_hull_meV_per_atom": 56, "magnetic_order": "none"}, "notes_on_the_results": {"notes": ["The remaining notes are on the crystal's structure and ground state.", "Another structure of this formula, one built by analogy with a form of P₂Se₅, in space group P2_1/c, made of separate As₂Se₅ molecules, lies 9 meV per atom below the crystal."]}, "run_times": {"this_property": ["r²SCAN+rVV10 single point with band energies, 5 runs (14 atoms, 24 k-points): from 16 s (bands at 33 k-points) to 81 s (bands at 320 k-points) on 16 vCPUs (AMD EPYC), summing to 4.8 min.", "r²SCAN+rVV10 single point with band energies, 2 runs (14 atoms, 24 k-points): 16 s (bands at 2 k-points) and 34 s (bands at 17 k-points) on 4 vCPUs (AMD EPYC).", "BoltzTraP2, band interpolation and Boltzmann transport (14 atoms, 7 bands, 449 irreducible k-points): 20 s on 4 vCPUs (AMD EPYC).", "Together these used 81 vCPU-minutes."]}}